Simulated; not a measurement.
{"formula": "CaWO4", "space_group": "I4_1/a", "property": "Bader charges", "method": {"name": "r²SCAN, with Bader's analysis of the density", "program": "our DFT code", "known_error": "In our tests on over 100 crystals, our DFT code's and VASP's mean charges of an element differed by 0.01 e in the median, and by about 0.3 e at most, in perchlorates, where our DFT code's match a calculation with all the electrons."}, "notes": ["A Bader charge is not an oxidation state: in a salt it's usually smaller, and in an alloy it also counts how the atoms share the space.", "Our own script averages the atoms' charges, and gives any maximum of the density on a bond between two like atoms of a non-metal or metalloid to those atoms.", "The values leave out spin–orbit coupling.", "The remaining notes are on the crystal's structure and ground state.", "In a wide-gap oxide of Ti, V, Nb, Ta, Mo or W, the gap in r²SCAN is typically 0 to 15% below the measured edge of absorption, by our tests."], "structure": {"origin_choice": 2, "cell": {"a": 5.243, "c": 11.341}, "sites": [["Ca", "4a", 0, 0.25, 0.125], ["W", "4b", 0, 0.25, 0.625], ["O", "16f", 0.1535, 0.0087, 0.711]], "relaxed_in": "r²SCAN", "starting_structure": "a calculated one from the Materials Project"}, "values": {"mean_charges_e": {"Ca": 1.67, "W": 3.0, "O": -1.17}, "mean_basin_volumes_Å3": {"Ca": 11.6, "W": 10.0, "O": 14.1}}, "ground_state": {"method": "r²SCAN", "program": "our DFT code", "energy_above_hull_meV_per_atom": 0, "magnetic_order": "none"}, "notes_on_the_results": {"notes": ["The remaining notes are on the crystal's structure and ground state.", "The crystal's relaxation began in space group C2/c with 12 atoms in the primitive cell, and ended within 0.03 Å of the higher symmetry of space group I4_1/a.", "An estimate puts this formula's other structure higher. It rests on a stored DFT result in our DFT code's r²SCAN+rVV10, shifted by a fit to the scale of our DFT code's r²SCAN. Only the shift depends on a structure that a learned potential relaxed."]}, "run_times": {"this_property": ["Our DFT code, r²SCAN single point with Bader charges (12 atoms, 245 k-points): 10 s on 4 vCPUs (AMD EPYC)."]}}